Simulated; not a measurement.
{"material": "amorphous SiO₂/largely crystalline HfO₂ with an oxide layer of 75% Ta and 25% In", "family": "dipole layers between amorphous silica and largely crystalline hafnia", "design": {"dopant": "In", "codopant": "Ta", "share": 75}, "added_cations_1e14_per_cm2": {"In": 1.81, "Ta": 5.44}, "method": "Learned potentials made this structure. NEP89 quenched the two films, and PET-MAD relaxed them, and then, with every mass set to 25 u, melted the middle of the stack at 5000 K, held it at 3200 K for 4.5 ps, cooled it to 1400 K in 9 ps and then to 100 K, and relaxed it. r²SCAN at 500 eV (PAW, Γ point, dipole correction) then relaxed it for up to 12 steps, towards 0.12 eV/Å. Atoms tagged 0 stayed where the potentials put them, and those tagged 2 moved as one body. The undoped stacks' and crystalline oxides' values were calculated beforehand in the DFT code, with the same PAW files. A threshold shift is the vacuum step of a blank, which is the same stack with a layer of HfO₂, less this stack's.", "check_against_measurements": "This method missed its check: for six elements, differences between mean shifts were 0.32 V off, where 0.25 was allowed and predicting no change gives 0.44. That supports a large change's direction, and not its size. The other quantities are unchecked. No measured shift was compared for In.", "limits": "There is no silicon channel, gate metal or fixed charge, and the layer was put at the interface by hand. The potentials have no explicit long-range electrostatics. PET-MAD's energies favour large dipoles more than r²SCAN's do, so it probably exaggerates differences between layers. The slab's free faces can set its gap. The melt's height is fixed by an assumed volume for each oxide, which the added thickness mostly repeats.", "note": "This is one small glass. Its step scatters from glass to glass by 0.6 to 1.2 V, depending on the layer, so only the mean of many is a prediction. A state's shares are as the DFT code divides it among the atoms, and another division would give other shares.", "zero_of_the_shifts": "The blank only adds HfO₂ to HfO₂, which should shift nothing, yet its vacuum step lies 0.26 ± 0.05 V from that of the stack with no layer, for an unknown cause. So the zero of these shifts is unsure by about that much, and those from the blank were mostly more negative than the measured ones. This layer's mean shift is negative from the blank and positive from the stack with no layer, so the calculation doesn't show which way it moves a threshold.", "threshold_shift_of_all_cells_V": {"mean": -0.148, "standard_error": 0.063, "cells": 125, "mean_from_the_stack_with_no_layer": 0.108}, "r2SCAN": {"vacuum_step_hafnia_less_silica_eV": -1.46, "slab_gap_eV": 3.17, "highest_filled_state_shares": {"O": 0.95, "Si": 0.0, "Hf": 0.05, "Ta": 0.0, "In": 0.0}, "lowest_empty_state_shares": {"O": 0.48, "Si": 0.07, "Hf": 0.0, "Ta": 0.05, "In": 0.4}, "threshold_shift_V": 0.912, "largest_force_left_eV_per_angstrom": 0.091, "dopants": {"In": {"effective_coordination_number": 4.01, "oxygen_bond_angstrom": 2.12, "share_of_its_oxygens_on_Si": 0.78, "share_of_its_oxygens_on_Hf": 0.11}, "Ta": {"effective_coordination_number": 5.12, "oxygen_bond_angstrom": 1.941, "share_of_its_oxygens_on_Si": 0.29, "share_of_its_oxygens_on_Hf": 0.46}}, "Si_O_Si_bridges": 42, "oxygens_on_one_Si": 12, "O_O_bonds": 0}, "structure_from_the_learned_potentials": {"cell_angstrom": [10.5, 10.5, 30.0], "elements": "O O Si Si O O O O O Si O O O Si Si Si O O Si O Si O O Si O Si O Si O O O O O O O Si Si O Si O Si Si Si O O O Si Si O Si O O O O Si O O Si O O O O O O Si O O O O O Si O Hf O O O O Hf Hf Hf O O O O O Hf O Hf O Hf O O O O Hf Hf O O Hf O O O Hf Hf Hf O O O O Hf O O Hf O O Hf Hf O O O O O O O O Hf O Hf O O O O Hf O O O Hf Hf O Hf O O Hf O O O Ta O In O O O Ta Ta O O In O O O Ta O O O O Ta O O O Ta", "tags": "01011100010100111110101100111011011000000010000101000001101110110101001122121222111121212111222212121112122211222112112212211112111212212221121211111111111111111111111111", "positions_angstrom": [[4.548, 9.423, 6.484], [9.842, 3.467, 9.546], [1.286, 8.733, 9.093], [0.66, 2.642, 10.009], [2.234, 10.179, 12.62], [3.352, 0.545, 10.443], [8.358, 1.677, 8.654], [8.595, 7.397, 7.948], [8.01, 4.345, 7.759], [4.654, 6.6, 10.519], [7.079, 8.586, 5.995], [0.869, 1.459, 11.131], [4.397, 6.359, 8.871], [4.321, 5.8, 7.375], [4.648, 6.291, 15.103], [1.487, 0.016, 14.048], [8.623, 8.519, 10.294], [6.143, 3.601, 13.236], [7.094, 7.131, 13.987], [0.946, 1.65, 8.636], [9.36, 7.336, 9.367], [2.76, 8.645, 8.406], [5.912, 1.232, 9.874], [2.608, 4.436, 14.472], [8.089, 6.135, 5.768], [7.242, 4.876, 6.415], [3.609, 1.453, 18.022], [4.366, 1.712, 9.97], [2.208, 10.129, 16.92], [6.336, 0.711, 5.512], [6.111, 7.362, 10.563], [3.496, 7.452, 11.27], [6.229, 2.314, 7.552], [5.513, 6.758, 13.799], [1.19, 4.2, 13.699], [0.662, 1.818, 7.026], [0.393, 9.435, 6.418], [3.767, 2.085, 8.486], [6.037, 2.273, 5.954], [2.039, 2.406, 6.45], [8.977, 3.139, 8.223], [6.831, 1.205, 8.552], [1.943, 0.241, 11.132], [0.237, 0.528, 6.12], [6.647, 10.227, 7.931], [4.456, 2.57, 5.813], [3.451, 2.866, 7.069], [7.666, 7.349, 10.982], [1.895, 8.942, 5.977], [0.61, 4.67, 12.147], [9.952, 2.892, 6.941], [6.951, 3.549, 5.443], [3.434, 4.455, 7.351], [9.718, 8.455, 5.825], [8.378, 7.651, 6.36], [4.402, 2.771, 11.179], [1.368, 3.891, 10.874], [3.227, 8.516, 6.832], [10.39, 2.369, 16.028], [0.832, 6.253, 12.17], [2.49, 1.078, 14.777], [3.613, 6.975, 6.504], [3.642, 3.816, 13.413], [4.886, 5.218, 11.379], [6.135, 9.835, 6.434], [8.6, 6.166, 10.264], [0.512, 7.299, 9.27], [7.792, 7.38, 12.583], [0.296, 9.447, 8.032], [5.799, 5.492, 6.808], [4.833, 3.877, 12.286], [1.263, 9.43, 10.509], [1.45, 0.121, 23.028], [5.285, 8.875, 22.549], [6.442, 7.287, 20.866], [0.081, 0.125, 24.501], [1.272, 7.099, 20.714], [9.287, 1.871, 24.128], [1.449, 7.121, 23.027], [9.287, 8.869, 24.131], [7.416, 10.328, 16.971], [6.536, 3.543, 20.853], [10.379, 7.307, 15.305], [1.328, 5.16, 18.746], [5.33, 7.124, 24.507], [7.669, 7.283, 19.286], [8.142, 0.121, 24.556], [5.145, 5.322, 20.355], [2.562, 1.871, 22.744], [0.145, 5.273, 20.391], [3.96, 7.033, 20.737], [4.892, 7.392, 16.235], [0.082, 7.124, 24.501], [8.141, 3.622, 24.555], [4.034, 8.87, 24.132], [6.698, 7.121, 23.033], [5.136, 4.822, 15.522], [0.034, 5.377, 22.543], [2.314, 0.102, 19.01], [7.81, 1.871, 22.744], [0.977, 0.119, 20.772], [9.894, 7.468, 17.717], [7.534, 3.46, 18.893], [1.449, 3.621, 23.027], [4.865, 8.885, 20.455], [8.141, 7.12, 24.557], [5.33, 0.123, 24.505], [7.81, 5.372, 22.744], [8.714, 1.171, 20.398], [4.937, 2.0, 20.489], [7.812, 8.87, 22.745], [5.33, 3.623, 24.507], [4.034, 5.37, 24.133], [7.872, 5.966, 14.827], [9.274, 6.805, 20.396], [4.035, 1.87, 24.134], [7.48, 0.239, 19.167], [3.979, 3.667, 20.444], [0.035, 8.875, 22.544], [5.284, 5.376, 22.549], [3.381, 8.819, 19.047], [0.081, 3.622, 24.499], [2.889, 3.622, 24.555], [3.766, 0.306, 20.497], [8.632, 9.114, 19.607], [10.459, 1.995, 20.406], [1.103, 3.602, 21.015], [6.699, 0.12, 23.033], [6.317, 0.015, 20.855], [9.424, 3.797, 19.639], [9.879, 4.795, 16.827], [2.89, 0.121, 24.555], [2.745, 6.826, 18.99], [0.034, 1.876, 22.542], [2.563, 8.871, 22.741], [0.814, 9.179, 18.689], [9.286, 5.371, 24.129], [6.698, 3.622, 23.033], [5.283, 1.876, 22.549], [0.946, 3.616, 17.374], [0.035, 0.662, 13.824], [2.888, 7.121, 24.554], [10.406, 8.677, 20.388], [2.562, 5.371, 22.742], [4.863, 9.938, 16.128], [6.21, 1.879, 18.908], [6.277, 8.722, 16.628], [8.682, 1.741, 18.003], [9.944, 2.636, 13.879], [6.147, 8.855, 18.713], [6.932, 5.369, 19.131], [3.067, 6.083, 14.533], [8.949, 1.065, 16.302], [3.662, 0.815, 16.276], [9.665, 3.942, 12.374], [10.002, 10.055, 16.314], [2.184, 7.611, 12.866], [7.996, 2.056, 14.849], [7.119, 8.48, 14.921], [5.07, 2.064, 15.595], [0.815, 8.535, 16.677], [1.054, 1.974, 18.661], [2.129, 7.326, 17.098], [2.357, 3.894, 15.98], [7.159, 3.686, 16.875], [6.323, 3.335, 15.223], [7.485, 7.221, 17.2], [4.22, 5.678, 18.618], [1.606, 8.954, 14.607], [9.132, 6.397, 16.301]]}, "structure_after_r2SCAN": {"cell_angstrom": [10.5, 10.5, 30.0], "elements": "O O Si Si O O O O O Si O O O Si Si Si O O Si O Si O O Si O Si O Si O O O O O O O Si Si O Si O Si Si Si O O O Si Si O Si O O O O Si O O Si O O O O O O Si O O O O O Si O Hf O O O O Hf Hf Hf O O O O O Hf O Hf O Hf O O O O Hf Hf O O Hf O O O Hf Hf Hf O O O O Hf O O Hf O O Hf Hf O O O O O O O O Hf O Hf O O O O Hf O O O Hf Hf O Hf O O Hf O O O Ta O In O O O Ta Ta O O In O O O Ta O O O O Ta O O O Ta", "tags": "01011100010100111110101100111011011000000010000101000001101110110101001122121222111121212111222212121112122211222112112212211112111212212221121211111111111111111111111111", "positions_angstrom": [[4.548, 9.423, 6.484], [9.854, 3.469, 9.531], [1.286, 8.733, 9.093], [0.673, 2.646, 9.981], [2.279, 10.245, 12.578], [3.337, 0.52, 10.379], [8.358, 1.677, 8.654], [8.595, 7.397, 7.948], [8.01, 4.345, 7.759], [4.685, 6.573, 10.499], [7.079, 8.586, 5.995], [0.864, 1.478, 11.126], [4.397, 6.359, 8.871], [4.321, 5.8, 7.375], [4.753, 6.146, 14.988], [1.548, -0.036, 14.013], [8.645, 8.483, 10.274], [6.254, 3.542, 13.098], [7.191, 6.946, 13.863], [0.946, 1.65, 8.636], [9.379, 7.316, 9.344], [2.76, 8.645, 8.406], [5.915, 1.198, 9.869], [2.698, 4.329, 14.383], [8.089, 6.135, 5.768], [7.242, 4.876, 6.415], [3.84, 1.26, 17.91], [4.37, 1.678, 9.943], [2.416, 9.95, 16.764], [6.336, 0.711, 5.512], [6.138, 7.335, 10.529], [3.548, 7.43, 11.27], [6.229, 2.314, 7.552], [5.612, 6.593, 13.674], [1.293, 4.136, 13.577], [0.662, 1.818, 7.026], [0.393, 9.435, 6.418], [3.767, 2.085, 8.486], [6.037, 2.273, 5.954], [2.039, 2.406, 6.45], [8.977, 3.139, 8.223], [6.831, 1.205, 8.552], [1.94, 0.256, 11.1], [0.237, 0.528, 6.12], [6.647, 10.227, 7.931], [4.456, 2.57, 5.813], [3.451, 2.866, 7.069], [7.695, 7.287, 10.912], [1.895, 8.942, 5.977], [0.699, 4.642, 12.051], [9.952, 2.892, 6.941], [6.951, 3.549, 5.443], [3.434, 4.455, 7.351], [9.718, 8.455, 5.825], [8.378, 7.651, 6.36], [4.414, 2.741, 11.126], [1.454, 3.888, 10.765], [3.227, 8.516, 6.832], [10.517, 2.253, 15.841], [0.892, 6.223, 12.081], [2.538, 1.03, 14.743], [3.613, 6.975, 6.504], [3.746, 3.712, 13.35], [4.923, 5.177, 11.32], [6.135, 9.835, 6.434], [8.618, 6.114, 10.18], [0.512, 7.299, 9.27], [7.906, 7.24, 12.488], [0.296, 9.447, 8.032], [5.799, 5.492, 6.808], [4.913, 3.827, 12.212], [1.244, 9.442, 10.502], [1.624, -0.068, 22.781], [5.459, 8.686, 22.302], [6.652, 7.126, 20.618], [0.256, -0.065, 24.254], [1.491, 6.909, 20.497], [9.461, 1.681, 23.882], [1.623, 6.932, 22.78], [9.461, 8.68, 23.884], [7.584, 10.166, 16.703], [6.731, 3.349, 20.61], [10.535, 7.19, 15.107], [1.584, 5.022, 18.527], [5.504, 6.934, 24.26], [7.892, 7.125, 19.048], [8.316, -0.069, 24.31], [5.392, 5.128, 20.095], [2.736, 1.682, 22.498], [0.373, 5.125, 20.134], [4.178, 6.828, 20.493], [5.0, 7.282, 16.084], [0.257, 6.934, 24.255], [8.316, 3.432, 24.308], [4.208, 8.68, 23.885], [6.873, 6.932, 22.786], [5.261, 4.697, 15.428], [0.209, 5.187, 22.297], [2.508, -0.094, 18.828], [7.984, 1.682, 22.498], [1.108, -0.056, 20.536], [10.036, 7.274, 17.551], [7.807, 3.219, 18.717], [1.624, 3.432, 22.781], [5.07, 8.704, 20.227], [8.315, 6.931, 24.311], [5.504, -0.067, 24.259], [7.985, 5.183, 22.497], [8.748, 1.385, 20.03], [5.121, 1.8, 20.215], [7.987, 8.681, 22.498], [5.505, 3.433, 24.26], [4.208, 5.181, 23.886], [7.973, 5.764, 14.666], [9.488, 6.645, 20.17], [4.209, 1.68, 23.887], [7.671, 0.098, 18.882], [4.198, 3.492, 20.206], [0.209, 8.686, 22.298], [5.458, 5.186, 22.303], [3.609, 8.636, 18.818], [0.256, 3.433, 24.253], [3.063, 3.432, 24.308], [3.941, 0.099, 20.33], [8.844, 9.024, 19.443], [10.646, 1.83, 20.157], [1.257, 3.418, 20.765], [6.873, -0.069, 22.787], [6.527, -0.144, 20.602], [9.804, 3.663, 19.13], [10.063, 4.674, 16.525], [3.064, -0.069, 24.309], [2.997, 6.633, 18.749], [0.209, 1.686, 22.296], [2.737, 8.682, 22.494], [1.045, 8.939, 18.499], [9.46, 5.181, 23.883], [6.872, 3.432, 22.786], [5.457, 1.687, 22.302], [1.017, 3.444, 17.234], [0.043, 0.551, 13.857], [3.063, 6.931, 24.308], [10.599, 8.47, 20.173], [2.736, 5.182, 22.496], [5.023, 9.831, 15.891], [6.39, 1.694, 18.634], [6.399, 8.585, 16.442], [8.872, 1.521, 17.676], [10.028, 2.585, 13.731], [6.355, 8.718, 18.491], [7.262, 5.179, 18.966], [3.17, 5.967, 14.431], [9.137, 0.843, 15.985], [3.831, 0.704, 16.134], [9.756, 3.912, 12.251], [10.217, 9.861, 16.2], [2.25, 7.513, 12.851], [8.114, 1.952, 14.633], [7.258, 8.31, 14.757], [5.217, 1.955, 15.444], [1.011, 8.355, 16.516], [1.243, 1.736, 18.446], [2.325, 7.133, 16.868], [2.456, 3.76, 15.873], [7.338, 3.529, 16.719], [6.474, 3.228, 15.081], [7.629, 7.077, 16.992], [4.503, 5.516, 18.359], [1.732, 8.877, 14.494], [9.286, 6.263, 16.08]]}, "run_times": ["melt and quench of 2 cells with the learned potential PET-MAD, 64 runs (170 atoms): 2,376 to 5,275 s each on 4 vCPUs (AMD EPYC, Intel Xeon).", "r²SCAN relaxation, 128 runs (170 atoms): 103 to 959 s each on 16 vCPUs (AMD EPYC, Intel Xeon).", "HSE06 single point, 4 runs (170 atoms): 453 to 756 s each on 16 vCPUs (AMD EPYC, Intel Xeon)."]}